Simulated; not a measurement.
{"formula": "TaNb14Rh", "space_group": "Cmmm", "property": "relaxed structure and formation energy", "method": {"name": "r²SCAN", "program": "dft", "known_error": "On alloys and other crystals with few anions or none in our tests, it missed measured formation enthalpies by 0.05 eV per atom and volumes by 1.5% on average. Its competing phases and elements may have used any of our builds. Put on one zero, their energies agreed within 0.13 meV per atom in nine of ten, but about one magnetic run in fifty ended in another state."}, "notes": ["A learned potential took the relaxation's first steps, and DFT finished it. No distortion of lower symmetry was looked for, except any that an order of spins or orbitals brings, so the crystal may be unstable against one.", "The values with spin–orbit coupling rest on a further run, with no atom moved. All the others leave it out.", "The hull is built from a list of measured and predicted phases of these elements, in the same method. Most of those were relaxed by a learned potential and then loosely by DFT, which in a few left the potential's cell as it was.", "In our tests the cohesive energies of 22 transition metals missed by 0.4 eV per atom on average, and a compound carries its elements' errors in proportion.", "The states at the Fermi level are averaged over about 0.1 eV.", "A label such as Nb1 counts that element's sites, in the structure's order.", "The formation energy is relative to bcc Ta, bcc Nb and fcc Rh."], "caution": "Some of these results are doubtful; see the notes after them.", "values": {"formation_energy_eV_per_atom": -0.076, "energy_above_hull_meV_per_atom": 18, "cohesive_energy_eV_per_atom": 6.54, "band_gap_eV": 0.0, "states_at_fermi_level_per_eV_per_atom": 1.14, "unenhanced_sommerfeld_coefficient_mJ_per_K2_per_mol_of_atoms": 2.69, "density_g_per_cm3": 9.31, "volume_Å3_per_atom": 17.67, "magnetic_order": "none", "formation_energy_with_spin_orbit_eV_per_atom": -0.077, "band_gap_with_spin_orbit_eV": 0.0, "states_at_fermi_level_with_spin_orbit_per_eV_per_atom": 1.15, "dimensions_of_bonding": 3, "is_polar": false, "nearest_neighbours_Å": {"Nb–Rh": 2.79, "Nb–Nb": 2.8, "Ta–Nb": 2.8}, "neighbours": {"Ta": "12 Nb (4 at 2.80, 4 at 2.86 and 4 at 3.26 Å) and 2 Rh at 3.28 Å", "Nb1, Nb2 and Nb4": "14 Nb (8 at 2.84 to 2.86 and 6 at 3.28 to 3.31 Å)", "Nb3": "10 Nb (4 at 2.80, 4 at 3.26 and 2 at 3.28 Å), 2 Ta at 2.86 Å and 2 Rh at 2.86 Å", "Nb5": "12 Nb (8 at 2.80 to 2.87 and 4 at 3.28 to 3.31 Å), 1 Ta at 3.26 Å and 1 Rh at 3.27 Å", "Nb6": "1 Rh at 2.79 Å, 1 Ta at 2.80 Å and 12 Nb (6 at 2.85 to 2.87 and 6 at 3.26 to 3.31 Å)", "Rh": "12 Nb (4 at 2.79, 4 at 2.86 and 4 at 3.27 Å) and 2 Ta at 3.28 Å"}, "lowest_mixture_of_other_formulas": [{"formula": "Nb15Rh", "space_group": "Pm-3m", "share_of_atoms": 0.75, "formation_energy_eV_per_atom": -0.09, "structure_is_by_analogy": true}, {"formula": "Ta4Nb4Rh", "space_group": "I4/mmm", "share_of_atoms": 0.141, "formation_energy_eV_per_atom": -0.186, "structure_is_from": "Alexandria"}, {"formula": "Nb", "share_of_atoms": 0.109}], "energy_above_that_mixture_meV_per_atom": 18}, "structure": {"cell": {"a": 6.558, "b": 9.387, "c": 9.187}, "sites": [["Ta", "2a", 0, 0, 0], ["Nb", "2c", 0.5, 0, 0.5], ["Nb", "2d", 0, 0, 0.5], ["Nb", "4e", 0.25, 0.25, 0], ["Nb", "4f", 0.25, 0.25, 0.5], ["Nb", "8n", 0, 0.2489, 0.2474], ["Nb", "8o", 0.2509, 0, 0.2463], ["Rh", "2b", 0.5, 0, 0]], "relaxed_in": "r²SCAN", "before_relaxation": {"source": "a calculated one from the Alexandria database", "space_group": "Cmmm", "cell": {"a": 6.602, "b": 9.483, "c": 9.197}, "sites": [["Ta", "2a", 0, 0, 0], ["Nb", "2c", 0.5, 0, 0.5], ["Nb", "2d", 0, 0, 0.5], ["Nb", "4e", 0.25, 0.25, 0], ["Nb", "4f", 0.25, 0.25, 0.5], ["Nb", "8n", 0, 0.2488, 0.2472], ["Nb", "8o", 0.2505, 0, 0.2471], ["Rh", "2b", 0.5, 0, 0]]}}, "notes_on_the_results": {"notes": ["Another structure of this formula, one built by analogy with a form of Nb₁₄ReRh, in space group P4/mmm, lies 17 meV per atom below the crystal. That structure has a formation energy of −0.093 eV per atom and 17.7 Å³ per atom, and is listed with 16 atoms in its primitive cell. On its own mesh of k-points, that structure's gap is zero in r²SCAN.", "No lower state came from starting with parallel or opposed spins."]}, "run_times": {"relaxation_and_ground_state": ["The learned potential PET-MAD, first guess at the structure, which DFT may not use (16 atoms): 11 s on 4 vCPUs (AMD EPYC).", "r²SCAN single point, 4 runs (16 atoms): from 12 s (108 k-points, light settings) to 21 s (32 k-points, spin-polarised) on 4 vCPUs (Intel Xeon), summing to 63 s.", "r²SCAN single point, 19 runs: from 8 s (16 atoms, 108 k-points, spin-polarised, light settings) to 64 s (32 atoms, 64 k-points, spin-polarised, light settings) on 16 vCPUs, summing to 6.1 min.", "r²SCAN relaxation, 2 runs (16 atoms): 17 s (144 k-points, 6 steps) and 32 s (800 k-points, 5 steps) on 16 vCPUs.", "r²SCAN single point with band energies (16 atoms, 144 k-points, bands at 140 k-points): 16 s on 16 vCPUs (Intel Xeon).", "r²SCAN single point with density of states (16 atoms, 90 k-points, 720-point k-mesh for the density of states): 26 s on 16 vCPUs (Intel Xeon).", "r²SCAN+SOC single point with density of states (16 atoms, 90 k-points, 720-point k-mesh for the density of states): 51 s on 16 vCPUs (AMD EPYC).", "Together these used 2.3 vCPU-hours."]}}